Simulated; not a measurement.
{"formula": "Sc5P4Se", "space_group": "I4/m", "property": "relaxed structure and formation energy", "method": {"name": "r²SCAN", "program": "dft", "known_error": "On compounds other than oxides and halides in our tests, it missed measured formation enthalpies by 0.06 eV per atom and volumes by 1.6% on average. Its competing phases and elements may have used any of our builds. Put on one zero, their energies agreed within 0.13 meV per atom in nine of ten, but about one magnetic run in fifty ended in another state."}, "notes": ["A learned potential took the relaxation's first steps, and DFT finished it. No distortion of lower symmetry was looked for, except any that an order of spins or orbitals brings, so the crystal may be unstable against one.", "The hull is built from a list of measured and predicted phases of these elements, in the same method. Most of those were relaxed by a learned potential and then loosely by DFT, which in a few left the potential's cell as it was.", "In our tests the cohesive energies of 22 transition metals missed by 0.4 eV per atom on average, and a compound carries its elements' errors in proportion.", "The states at the Fermi level are averaged over about 0.1 eV.", "A label such as Sc1 counts that element's sites, in the structure's order.", "The formation energy is relative to hcp Sc (ferromagnetic in r²SCAN, unlike the real metal; the moments lower that metal by about 40 meV per Sc atom), black P (measured enthalpies usually start from red P or else from white P, which lies higher) and trigonal Se.", "Our list of phases has no other structure of this formula, so none was compared."], "values": {"formation_energy_eV_per_atom": -1.776, "energy_above_hull_meV_per_atom": 4, "cohesive_energy_eV_per_atom": 5.4, "band_gap_eV": 0.0, "states_at_fermi_level_per_eV_per_atom": 0.2, "unenhanced_sommerfeld_coefficient_mJ_per_K2_per_mol_of_atoms": 0.47, "density_g_per_cm3": 3.72, "volume_Å3_per_atom": 19.07, "magnetic_order": "none", "dimensions_of_bonding": 3, "is_polar": false, "nearest_neighbours_Å": {"Sc–P": 2.61, "Sc–Se": 2.67}, "neighbours": {"Sc1": "4 P at 2.67 Å and 2 Se at 2.67 Å [ScP₄Se₂ octahedron]", "Sc2": "5 P at 2.61 to 2.68 Å, 1 Se at 2.76 Å and 10 Sc at 3.66 to 3.84 Å [ScP₅Se octahedron]", "P": "6 Sc at 2.61 to 2.68 Å", "Se": "6 Sc (2 at 2.67 and 4 at 2.76 Å)"}, "lowest_mixture_of_other_formulas": [{"formula": "Sc6P5Se", "space_group": "C2/m", "share_of_atoms": 0.8, "formation_energy_eV_per_atom": -1.769, "structure_is_from": "Alexandria"}, {"formula": "Sc3P2Se", "space_group": "P6_3/mmc", "share_of_atoms": 0.2, "formation_energy_eV_per_atom": -1.825, "structure_is_by_analogy": true}], "energy_above_that_mixture_meV_per_atom": 4}, "structure": {"cell": {"a": 8.452, "c": 5.339}, "sites": [["Sc", "2a", 0, 0, 0], ["Sc", "8h", 0.1899, 0.3963, 0], ["P", "8h", 0.1025, 0.7016, 0], ["Se", "2b", 0, 0, 0.5]], "relaxed_in": "r²SCAN", "before_relaxation": {"source": "a calculated one from the Alexandria database", "space_group": "I4/m", "cell": {"a": 8.445, "c": 5.344}, "sites": [["Sc", "2a", 0, 0, 0], ["Sc", "8h", 0.19, 0.3964, 0], ["P", "8h", 0.1027, 0.7016, 0], ["Se", "2b", 0, 0, 0.5]]}}, "notes_on_the_results": {"notes": ["Through its 4 P and 2 Se, Sc1 shares edges with 12 Sc, and corners with 6 Sc (Sc–Se/P–Sc 177 to 180°). Through its 5 P and 1 Se, Sc2 shares edges with 12 Sc, and corners with 6 Sc (Sc–P/Se–Sc 176 to 180°).", "The relaxed crystal is itself among the listed phases, one from Alexandria.", "No lower state came from starting with parallel spins."]}, "run_times": {"relaxation_and_ground_state": ["The learned potential PET-MAD, first guess at the structure, which DFT may not use (10 atoms): 15 s on 4 vCPUs (AMD EPYC).", "r²SCAN single point, 5 runs (10 atoms): from 8 s (180 k-points, light settings) to 15 s (500 k-points) on 4 vCPUs (AMD EPYC), summing to 54 s.", "r²SCAN relaxation (10 atoms, 256 k-points, 4 steps): 13 s on 4 vCPUs (Intel Xeon 6975P-C).", "r²SCAN single point with band energies (10 atoms, 256 k-points, bands at 191 k-points): 7 s on 16 vCPUs (AMD EPYC).", "Together these used 7.3 vCPU-minutes."]}}